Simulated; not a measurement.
{"formula": "MoBr3", "space_group": "P6_3/mcm", "property": "altermagnetism and spin splitting", "method": {"name": "r²SCAN+U+rVV10 (U = 2.7 eV on Mo)", "program": "dft", "known_error": "Its classing of a given order agreed with a second analysis for all 137 antiferromagnets in our tests, and r²SCAN overstated the largest splitting by 40% in the one metal that we set against photoemission (Yang et al., arXiv:2405.12575)."}, "notes": ["A mean splitting is over a k-mesh with points where symmetry allows no splitting, which in our tests made it typically 5% too low, and can hide most of a small one.", "The remaining notes are on the crystal's structure and ground state.", "A real form can lie above another if it is made at high pressure or temperature. DFT can also misrank two forms, as r²SCAN puts rutile above anatase, and hcp Co above bcc.", "r²SCAN+U+rVV10 can choose the wrong magnetic order, or give one to a crystal that really has none."], "caution": "The crystal's structure or ground state is in some doubt; see the notes after the results.", "structure": {"cell": {"a": 6.558, "c": 6.422}, "sites": [["Mo", "2b", 0, 0, 0], ["Br", "6g", 0.3158, 0, 0.25]], "relaxed_in": "r²SCAN+U+rVV10 (U = 2.7 eV on Mo)", "starting_structure": "a measured one from the Crystallography Open Database"}, "values": {"is_altermagnet": true, "largest_spin_moment_within_a_sphere_μB": 2.25, "wave_type": "g", "mean_splitting_in_the_top_1_eV_of_filled_states_eV": 0.021, "mean_splitting_in_the_bottom_1_eV_of_empty_states_eV": 0.047, "largest_splitting_in_those_filled_states_eV": 0.144, "is_clearly_below_other_sorts_of_order": true, "best_other_order_less_best_altermagnet_meV_per_magnetic_atom": 0.6}, "ground_state": {"method": "r²SCAN+U+rVV10", "program": "dft", "energy_above_hull_meV_per_atom": 31, "magnetic_order": "antiferromagnetic"}, "notes_on_the_results": {"notes": ["In the calculated order, spins are opposed in all of the Mo–Mo pairs at 3.21 Å. The real crystal's pattern can be another.", "It is an altermagnet, of g-wave type. No translation or inversion takes one spin's atoms to the other's, but a sixfold screw rotation does. So the two spins' bands are split, with a sign that changes across four surfaces through Γ. Of the orders that were searched, the best that isn't an altermagnet lies 0.6 meV per Mo higher. That compares the best order of each sort on the structure and k-points of the search's rougher runs, and so leaves out what each gains by relaxing. The two oppose about the same shares of the near pairs of spins, so a list of orders by those shares may show them as one. An order that alternates from cell to cell is no altermagnet. For each of the 3 distinct ways to double the cell, the one that is most like this order was also run, with no atom moved from this order's own relaxed structure. The lowest of those, which alternates across the (100) planes, lies 0.8 meV per Mo higher. The energy that is given for the best other order counts the lowest of the doubled cells too.", "The splittings leave out spin–orbit coupling, and are between each band and the same band of the other spin at its k-point. The largest splitting found in the top 1 eV of the filled states is 0.14 eV, between −1.05 and −0.90 eV from the valence top, at a point near k = (0.25, 0.25, 0.4). Bands are paired in order of energy, which understates a splitting where they cross. Here k is in the reciprocal axes of the conventional cell.", "The remaining notes are on the crystal's structure and ground state.", "The crystal's relaxation began in space group Pmmn with 16 atoms in the primitive cell, and ended within 0.03 Å of the higher symmetry of space group P6_3/mcm.", "The crystal lies 31 meV per atom above another structure of this formula, one built by analogy with a form of CrBr₃, in space group R-3.", "The gap in r²SCAN+U+rVV10 may be too narrow, but a U on Mo or W can also open a gap in a crystal that is really a metal.", "A U works against bonds between atoms of Mo or W, and favours moments in their place: in our tests with r²SCAN, it removed the pairs of MoO₂'s measured structure, and took the real La₂Mo₂O₇ from 9 to 67 meV per atom above the hull. Here such atoms have moments and lie near enough to bond, so those moments, the structure and any gap may be false, and the crystal may seem more stable than it is."]}, "run_times": {"this_property": ["r²SCAN+U+rVV10 single point, 4 runs (spin-polarised): from 11 s (8 atoms, 192 k-points) to 19 s (16 atoms, 96 k-points) on 16 vCPUs (AMD EPYC), summing to 59 s."]}}